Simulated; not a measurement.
{"formula": "BaCaSc2F10", "space_group": "I4/mmm", "property": "refractive index and optical absorption", "method": {"name": "r²SCAN by independent particles, moved to HSE06's gap, without excitons, local fields, phonons or spin–orbit coupling", "program": "dft", "known_error": "In our tests on 54 crystals with direct gaps over 1.2 eV, it missed the refractive index measured below the gap by 3% on average, while Abbe numbers were about a quarter too high, and absorption near the edge was often only half the measured."}, "notes": ["The onsets rest on HSE06's gap, which is too narrow in such halides, and leave out excitons, which lower a real edge and so take back part of that error. In our tests on five, that gap lay from 1.5 eV under the measured edge of absorption to 0.3 above it.", "Coordinates of k are in the reciprocal axes of the conventional cell.", "The remaining notes are on the crystal's structure and ground state.", "The gap of a halide in r²SCAN is typically 25 to 35% too narrow, by our tests."], "values": {"refractive_index_at_long_wavelengths": 1.56, "electronic_permittivity": 2.45, "refractive_index_at_589_nm": 1.57, "refractive_index_at_589_nm_by_polarisation": {"across c": 1.57, "along c": 1.59}, "birefringence_at_long_wavelengths": 0.025, "birefringence_at_589_nm": 0.026, "abbe_number": 87, "onset_of_direct_absorption_at_1_per_μm_eV": 8.59, "onset_above_band_gap_eV": 0.03, "onset_of_direct_absorption_at_10_per_μm_eV": 8.69, "direct_absorption_at_589_nm_per_μm": 0, "efficiency_of_an_ideal_solar_cell_0.5_μm_thick_by_direct_absorption_percent": 0.0}, "structure": {"cell": {"a": 7.8, "c": 11.408}, "sites": [["Ba", "4d", 0, 0.5, 0.25], ["Ca", "4e", 0, 0, 0.2576], ["Sc", "8h", 0.2615, 0.2615, 0], ["F", "8i", 0.3285, 0, 0], ["F", "16m", 0.1786, 0.1786, 0.1588], ["F", "16n", 0, 0.2319, 0.3943]], "relaxed_in": "r²SCAN", "starting_structure": "a guess, made by putting other elements into another crystal's structure, and relaxing or resizing it with learned potentials"}, "ground_state": {"method": "r²SCAN", "program": "dft", "energy_above_hull_meV_per_atom": 2, "magnetic_order": "none"}, "notes_on_the_results": {"notes": ["Every transition is moved up by 1.83 eV, which makes the least direct gap 8.59 eV, as in HSE06. The band gap in HSE06 is 8.56 eV, and without phonons nothing is absorbed between the two.", "The transition across r²SCAN's least direct gap, at a point near k = (0.37, 0, 0), is forbidden or nearly so: its Kane energy 2|p|²/m is under 0.01 eV. The first transition at that point whose mean Kane energy is 1 eV or more lies 1.17 eV higher. But absorption is strong just above that gap, so the transition across the least direct gap doesn't describe the edge.", "Up to 16 eV, the mean ε₂, smoothed by 0.1 eV, has 5 peaks, of which the lowest in energy and the most prominent are 0.57 at 8.9 eV, 4.3 at 12.1 eV, 2.4 at 13.4 eV and 2.0 at 14.7 eV."]}, "run_times": {"this_property": ["HSE06 single point with band energies (28 atoms, 16 k-points, bands at 3 k-points): 24 s on 16 vCPUs (AMD EPYC).", "r²SCAN single point with independent-particle optics (28 atoms, 75 k-points, 240 bands, k·p interpolation between the k-points): 1.9 min on 4 vCPUs (AMD EPYC).", "r²SCAN single point with independent-particle optics (28 atoms, 75 k-points, 1 k-point for the optics, 99 empty bands): 33 s on 4 vCPUs (AMD EPYC).", "Together these used 16 vCPU-minutes."]}}